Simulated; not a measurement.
{"formula": "Mg8Cu2Au", "space_group": "C2/m", "property": "plasma frequency and Fermi velocity", "method": {"name": "r²SCAN", "program": "The DFT code and BoltzTraP2 26.3.1", "known_error": "In our tests on 28 metals, its plasma frequencies missed the measured ones by 13% in the median and were mostly too high, most of all in the magnets Fe and FeSn, at 1.7 and 2.6 times the measured."}, "notes": ["BoltzTraP2 interpolated the bands from 6344 irreducible k-points. The sums over the Fermi surface are at 300 K, without spin–orbit coupling. The plasma frequency is Drude's, unscreened. All electrons are taken to have one mean free path λ, which isn't calculated. Correlations that make electrons heavier are left out."], "structure": {"cell": {"a": 15.239, "b": 4.515, "c": 6.549, "beta": 112.79}, "sites": [["Mg", "4i", 0.1027, 0, 0.452], ["Mg", "4i", 0.1709, 0, 0.9412], ["Mg", "4i", 0.3107, 0, 0.7229], ["Mg", "4i", 0.4751, 0, 0.2305], ["Cu", "4i", 0.3197, 0, 0.3239], ["Au", "2a", 0, 0, 0]], "relaxed_in": "r²SCAN", "starting_structure": "a calculated one from the Alexandria database"}, "values": {"plasma_frequency_eV": 6.4, "rms_fermi_velocity_1e5_m_per_s": 9.64, "resistivity_times_mean_free_path_1e-16_ohm_m2": 12.2, "lowest_plasma_frequency_eV": 5.73, "highest_plasma_frequency_eV": 6.77, "resistivity_times_mean_free_path_along_best_axis_1e-16_ohm_m2": 11.2, "resistivity_times_mean_free_path_along_worst_axis_1e-16_ohm_m2": 14.7}, "ground_state": {"method": "r²SCAN", "program": "dft", "energy_above_hull_meV_per_atom": 58, "magnetic_order": "none"}, "notes_on_the_results": {"notes": ["The plasma frequency is 6.77 eV along c, 6.65 along b and 5.73 normal to the bc plane, with a root mean square of 6.40. On their own k-mesh, these sums have 0.32 states per eV and atom at the Fermi level.", "The resistivity times λ is 11.2 × 10⁻¹⁶ Ω m² along b, 11.2 along c and 14.7 normal to the bc plane, with a harmonic mean of 12.2."]}, "run_times": {"this_property": ["r²SCAN single point with band energies, 14 runs (11 atoms, 243 k-points): from 11 s (bands at 102 k-points) to 33 s (bands at 1,269 k-points) on 16 vCPUs (AMD EPYC), summing to 5.7 min.", "BoltzTraP2, band interpolation and Boltzmann transport, 4 runs (11 atoms, 8 bands): from 13 s (296 irreducible k-points) to 30 s (2,071 irreducible k-points) on 4 vCPUs (AMD EPYC), summing to 70 s.", "BoltzTraP2, band interpolation and Boltzmann transport (11 atoms, 8 bands, 6,344 irreducible k-points): 2.2 min on 32 vCPUs (AMD EPYC).", "Together these used 2.8 vCPU-hours."]}}